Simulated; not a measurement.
{"formula": "BaO", "space_group": "Fm-3m", "property": "the elastic constants, and the bulk, shear and Young's moduli", "method": {"name": "small strains, starting from the crystal as relaxed in rev-vdW-DF2", "program": "VASP 6.6.1", "run_in": "rev-vdW-DF2", "as_run": ["VASP strained the relaxed crystal, in rev-vdW-DF2."], "in_general": "The cell is strained slightly along each independent direction, its atoms are relaxed, and the elastic constants are read from the stresses, in the ground state's own method and magnetic order. The moduli are Hill's means for a dense polycrystal at 0 K. They say how a perfect crystal gives at first, and nothing of when it yields or breaks. Our DFT code, VASP or ABINIT gives the forces and stresses, and our own scripts fit the constants to them. Outside our DFT code they also relax the atoms, and they correct VASP's stress for its cutoff."}, "notes": ["VASP strained the relaxed crystal, in rev-vdW-DF2."], "structure": {"cell": {"a": 5.53}, "sites": [["Ba", "4a", 0, 0, 0], ["O", "4b", 0.5, 0.5, 0.5]], "relaxed_in": "rev-vdW-DF2", "starting_structure": "a measured one from the Crystallography Open Database"}, "values": {"bulk_modulus_in_GPa": 75, "shear_modulus_in_GPa": 38, "Young's_modulus_in_GPa": 97}, "notes_on_the_results": {"notes": ["Elastic constants in GPa (atoms relaxed under strains of about 1%): C₁₁ = 133, C₁₂ = 45.6, C₄₄ = 34.3.", "A polycrystal, by Hill's mean: bulk modulus 74.7 GPa, shear modulus 37.8 GPa, Young's modulus 97.0 GPa, Poisson's ratio 0.28."]}, "run_times": {"this_calculation": ["The learned potential PET-OMat, finite-difference Hessian to precondition DFT's relaxation, 2 runs (2 atoms): 1 s each on 4 vCPUs (AMD EPYC).", "VASP, rev-vdW-DF2 relaxation in a fixed cell for the elastic constants, 2 runs (2 atoms, 432 k-points, 1 step): 18 to 21 s each on 16 vCPUs (AMD EPYC).", "Together these used 11 vCPU-minutes."]}}